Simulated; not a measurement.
{"formula": "YAl3N4", "space_group": "Cm", "property": "a calculation that gave no result", "of": {"calculation": "a search for hops in a learned potential", "settings": {"ion": "Y", "by": "interstitial"}}, "method": {"name": "a search for hops in a learned potential, for the crystal as relaxed in r²SCAN", "program": "UPET 0.3.1, and the DFT code"}, "notes": ["The remaining notes are on the crystal's structure and ground state.", "The gap in r²SCAN is typically 20 to 30% too narrow, by our tests."], "structure": {"cell": {"a": 11.845, "b": 3.27, "c": 5.734, "beta": 118.32}, "sites": [["Y", "2a", 0, 0, 0], ["Al", "2a", 0.236, 0, 0.8851], ["Al", "2a", 0.4981, 0, 0.4855], ["Al", "2a", 0.7509, 0, 0.4139], ["N", "2a", 0.0531, 0, 0.6809], ["N", "2a", 0.3038, 0, 0.2897], ["N", "2a", 0.5733, 0, 0.2668], ["N", "2a", 0.7878, 0, 0.784]], "relaxed_in": "r²SCAN", "starting_structure": "an ordered model of a disordered alloy, made by putting other elements into a structure from the Materials Project or the Crystallography Open Database and relaxing it with the learned potential PET-OMat"}, "ground_state": {"method": "r²SCAN", "program": "dft", "energy_above_hull_meV_per_atom": 276, "magnetic_order": "none"}, "notes_on_the_results": {"notes": ["No barrier is given for interstitial Y, since the search in the learned potential failed to reach the saddle of a hop that may decide the barrier, and a second search, in PET-OMat, gave no sound path either. So DFT had no sound path to calculate. The search ran in the learned potential PET-MAD, in a supercell of 64 atoms that repeats every 8.7 Å, with the crystal's lattice held. The interstitial and its saddles were then relaxed again in a cell of 320 atoms (16.7 Å), whose energies are given. The potential has no notion of charge. The interstitial can rest in several forms. Form A is at (0.81, 0.10, 0.41), with 4 N at 2.15 to 2.45 Å, 1 more N at 2.54 Å and 3 Al at 2.77 to 3.17 Å (1 atom of Al has moved 2.1 Å). Form B, which is 0.61 eV higher, is at (0.29, 0.00, 0.04), with 4 N at 2.17 to 2.51 Å and 2 Al at 2.63 to 2.97 Å (1 atom of Al has moved 1.9 Å). Form C, which is as low, is at (0.40, 0.50, 0.28), with 6 N at 2.21 to 2.54 Å and 5 Al at 2.69 to 2.90 Å (2 atoms of Al have moved up to 1.0 Å). Energies are counted from the interstitial's lowest form. The interstitial's lowest hops are one from form A to form C, of 1.69 Å, with its saddle at 0.43 eV (1.00 in the smaller cell); one from form A to form B, of 2.45 Å, at 1.03 eV (1.28 in the smaller cell); one from form A to form C, of 3.38 Å, at 1.03 eV (1.29 in the smaller cell); one from form C to form B, in which 2 atoms move together, by 3.32 and 2.36 Å, at 1.04 eV (2.29 in the smaller cell); one from form B to form B, in which 2 atoms move together, by 3.32 and 3.08 Å, at 1.18 eV (2.28 in the smaller cell). Of 40 candidate hops, 16 were followed to a saddle. As the potential relaxes them, without DFT, the hops that it followed to a saddle cross the crystal along b at 1.03 eV, which fails a check and may be far off. That figure doesn't count as a value. As the potential relaxes it, a form of the interstitial has equivalent places 0.6 Å apart, which the search counts as one. No saddle was sought for the step between them, so if the path needs that step, the barrier may be higher. Halfway along, and roughly relaxed by the potential in the smaller cell, one hop whose saddle wasn't reached lies at 0.61 eV (though its saddle is probably over 0.65). The search broke down there, so that is no result. Its band had its highest image at 7.22 eV when given up, which is no result either. Every barrier, place, length and energy here, but the perfect crystal's, comes from structures that the learned potential relaxed and DFT didn't. Fixed settings of the search for hops, unless a run says otherwise: BFGS relaxes the defect's forms to 0.015 eV/Å or for 150 steps, whichever comes first. A band starts with 5 to 9 images between its ends, and has springs of 1 eV/Å² and the improved tangent. FIRE moves it to 0.3 eV/Å or for 25 steps, and then, with its top image climbing and looser limits for the others, to 0.04 eV/Å or for 80 steps. A band that passes a resting place is split there. A top image that hasn't settled is then moved on its own, by BFGS. A hop is given up if its ends relax to other places, if over 0.12 eV/Å is left on its top image, or if an atom jumps over 2.2 Å between images. In a larger cell BFGS relaxes each form and saddle to 0.01 eV/Å or for 110 steps, with a saddle kept from moving along its band. Any band still running 120 minutes into the search is stopped, and so is any relaxation at 180 minutes. Within one search, any second potential only recalculates the energies, with no atom moved, and its figures aren't given here."]}, "run_times": {"this_calculation": ["The learned potential PET-MAD, relaxations and nudged elastic bands for an interstitial's hops (65 atoms, at least 16 paths, minima and saddles relaxed again with 321 atoms): 77 min on 16 vCPUs (Intel Xeon).", "The learned potential PET-OMat, relaxations and nudged elastic bands for an interstitial's hops, unfinished (65 atoms): 91 s on 16 vCPUs (AMD EPYC).", "Together these used 21 vCPU-hours."]}}